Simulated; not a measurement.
{"title": "HCl breaking the C–Si back bond of (*Si)₂(*SiH)CH, on Si(100)-(2×1), with one H on each dimer atom", "sort": "cleavage of a back bond", "process": "chemical etching, by neutral molecules or atoms in a vacuum, with no ions, light or solvent", "equation": "(*Si)₂(*SiH)CH + HCl(g) → (*Si)(*SiH)CH₂ + *SiCl", "notation": "A star marks an atom that is bound to the rest of the solid, a dot a dangling bond, and (g) one molecule or atom in the gas.", "surface": "Si(100)-(2×1), with one H on each dimer atom. C took the place of the reacting Si atom.", "molecules": ["HCl, hydrogen chloride"], "series": [{"series": "A molecule breaks one of a surface atom's bonds (the etchant: HCl; the proton's relay: none; the surface: Si(100)-(2×1), with one H on each dimer atom; the site: 1; the atom's end groups: H; the atom's bonds to the solid: 3; the reacting element: C; the kind of bond: one to the solid)", "what_changes": "the bond", "here": "to *Si (a back bond), with H going to the reacting atom"}], "method": {"slab": "The slab was cut from the bulk crystal, with 7 atomic layers and an H-capped back. The lowest 2 layers and their H are held. For this record DFT relaxed all but the 32 held atoms of the slab's 80 (Si₅₅CH₂₄), in a periodic cell of 10.87 by 10.87 Å at 90° (1.18 nm²) that is 25 Å high. The cell's sides and the held atoms' places were set beforehand, with our DFT code, another plane-wave PAW code.", "dft": "Plane-wave PAW DFT in VASP 6.6.1, with a cutoff of 500 eV, a 2×2 mesh of k-points shifted from Γ by 0.5 and 0.5 of a step, Gaussian smearing of 0.01 eV and a dipole correction. Each gas is one molecule in a box, at the same cutoff. The PAW datasets are VASP's C_GW_new, Cl_h, H_GW and Si, whose projectors are applied in real space on slabs. Structures were converged on r²SCAN+rVV10's own forces, to 0.03 eV/Å unless a doubt says otherwise, by our optimiser, in which a learned potential only chooses the next point. Each energy is then a single point from a fresh start, with its total moment held at a whole number. Where a closed shell on a slab had orbitals that polarise easily, or a narrow gap, a start with opposed moments was tried too, and a triplet if that won, if the gap was narrow or, in r²SCAN+rVV10, if one atom had filled and empty levels close together. A molecule with a small gap was tried at other total moments. Other methods began from r²SCAN+rVV10's moments, and on a slab kept an open shell's total. The lowest state is given, and that search can miss a lower one. The values in HSE06-D3(BJ), rev-vdW-DF2 and RPBE are such single points on r²SCAN+rVV10's structures, and not those methods' own minima or saddles. RPBE has no dispersion term, so can put a state that dispersion binds, as it does a large adsorbed molecule, far too high. Short launches in RPBE start each run, seed its spins, and print the charges of r²SCAN+rVV10's orbitals, which they then hold still. Their energies and forces, of which VASP can warn, aren't used. HSE06's exact exchange is on VASP's coarser grid (PRECFOCK = Fast), which by an estimate puts about 1% of such cases off by 0.02 to 0.05 eV, or over 10% of a small value.", "search": "Paths were searched with the potential PET-MAD (PET-MAD-S 1.6, learned from r²SCAN without spin), with D3(BJ) added. From 2 choices of reacting atoms it relaxed 96 poses with the bonds half made, tried to climb from 2 of them to saddles, and drove the bonds from 10 other starts, and found 12 paths, repeats included. 2 of the lowest paths were then tried in DFT. The record gives one that runs downhill from the gas if there is one, and otherwise the lowest, preferring those without side reactions. Each saddle has a negative curvature in DFT, and was followed down on both sides. A lower path, or another reaction altogether, may exist. Any barrier between the gas and the path's start wasn't searched for in DFT. Beside those counts, a second search from 22 new starts, with another learned potential, offered DFT one further path. The lowest product was also sought by a second search, from new starts.", "clusters": "A value “on a cluster” is the slab's in HSE06-D3(BJ), plus the named method's less HSE06-D3(BJ)'s on CH17ClSi8, which is cut from each structure around the reacting atoms, with H on its 12 cut bonds. A gas is its own cluster. Those runs are PySCF's, all-electron and scalar-relativistic (X2C), with density fitting and no counterpoise correction. The functionals are in x2c-TZVPPall with added diffuse functions, and the VV10 and rVV10 terms are evaluated on densities that were converged without them. CCSD(T) is on restricted Hartree–Fock orbitals in x2c-TZVPPall, with a frozen core, and without the empty natural orbitals that MP2 and HSE06 hardly fill. MP2 adds those orbitals and the step to x2c-QZVPPall with diffuse functions, without extrapolating. Whatever the cluster leaves out, such as most of a molecule's binding by dispersion, stays the hybrid's. As a test of the cut, the change from r²SCAN+rVV10 to HSE06-D3(BJ) in the barrier differs by 0.01 eV between cluster and slab, or 1% of that value. In six steps of deposition, ωB97M-V's values on a cluster lay a mean 0.07 eV (6%) from its values on the whole slab in our DFT code, mostly binding more, and 0.19 eV (25%) for one adsorption.", "zero_point_terms": "They are harmonic, from the vibrations of 12 atoms at and around the reacting bonds, with all the others held. DFT's are from central differences of 0.03 Å, which soften the turning of an X–H, so that a free H₂'s or HF's reads up to about 200i cm⁻¹. "}, "known_errors": ["Where 17 saddles from the same search were set against experiments, mostly for small molecules on silicon and metals, r²SCAN+rVV10's energy from the gas was off by 0.38 eV on average (70% of their mean size), and too low in 16. Against seven measured activation energies of eliminations from silanes, halodisilanes and germanes in the gas, r²SCAN+rVV10 with zero-point terms was off by 0.18 eV on average (8%), and missed our mark on the changes between like reactions (0.28 eV off, or about 100% of their mean size). On those molecules ωB97M-V (7%) and CCSD(T) (5%) met our marks. The highest step of one atom's removal didn't predict the measured activation energies of eight whole etches of Si and SiO₂, and missed our mark. Three of those, all by halogens or their atoms, had a stage for which no path to a stable product was found, and the other five were off by 0.8 eV on average (about 80%). These checks, and any counts of repeated searches, are from calculations in our DFT code, another code. The quickest 26 of 28 steps that were searched afresh in both codes had the same sort of outcome, though in one a search found only a part of the path. Their r²SCAN+rVV10 barriers and other energies differed by a mean 0.018 eV (under 2%), and by at most 0.05 eV but for two reaction energies (0.13 and 0.28 eV), whose searches probably found different products. The other 2 weren't compared.", "In a random 44 steps with a whole barrier, a harder search from another seed moved that by a mean 0.04 eV (3%), and lowered no highest saddle by over 0.05 eV, but in two it found only a barrier 0.3 or 0.5 eV (5 or 48%) higher. Of eight with a partial or stray path, it lowered one by 1.05 eV (75% of those barriers' mean). Of 11 with no barrier, it gave a saddle in one. ", "Energies are electronic ones, extrapolated to no smearing, with no zero-point, thermal or entropy terms and no spin–orbit coupling. They hold for this slab and coverage, and the slab's size wasn't varied for this case."], "doubts": ["This is the flat monohydride, whereas a wafer that was last cleaned in HF is rougher and richer in H."], "reacting_bonds": {"mechanism_searched": "The reacting C atom gains H, and the Si atom from which it parts gains Cl.", "site_and_mechanism": "directly", "bonds_to_form": ["C49–H82", "Si48–Cl81"], "bonds_to_break": ["H82–Cl81", "C49–Si48"]}, "outcome": "One saddle was found on the path.", "values": [{"quantity": "barrier", "definition": "The energy of the saddle less that of the path's start.", "eV": {"r²SCAN+rVV10": 1.3, "CCSD(T) on a cluster": 1.54, "HSE06-D3(BJ)": 1.35, "rev-vdW-DF2": 1.22, "RPBE": 1.47, "ωB97M-V on a cluster": 1.44}, "agreement": "The slab's 3 methods with dispersion span 0.13 eV, or 10% of r²SCAN+rVV10's value.", "zero_point_term_to_add_eV": {"r²SCAN+rVV10": -0.06}}, {"quantity": "saddle's energy from the gas", "definition": "The energy of the saddle less that of the reactants apart. It's negative where the saddle lies below the gas's level.", "eV": {"r²SCAN+rVV10": 1.06, "CCSD(T) on a cluster": 1.32, "HSE06-D3(BJ)": 1.08, "rev-vdW-DF2": 0.98, "RPBE": 1.6, "ωB97M-V on a cluster": 1.2}, "agreement": "The slab's 3 methods with dispersion agree on the sign, and span 0.10 eV, or 9% of r²SCAN+rVV10's value. RPBE, without dispersion, has the same sign as r²SCAN+rVV10.", "zero_point_term_to_add_eV": {"r²SCAN+rVV10": -0.02}}, {"quantity": "reverse barrier", "definition": "The energy of the saddle less that of the path's end.", "eV": {"r²SCAN+rVV10": 1.4, "CCSD(T) on a cluster": 1.6, "HSE06-D3(BJ)": 1.46, "rev-vdW-DF2": 1.27, "RPBE": 1.26, "ωB97M-V on a cluster": 1.59}, "agreement": "The slab's 3 methods with dispersion span 0.19 eV, or 14% of r²SCAN+rVV10's value.", "zero_point_term_to_add_eV": {"r²SCAN+rVV10": -0.17}}, {"quantity": "largest rise", "definition": "Each method's own largest rise from one state to a later one, between the reactants and the products, among the states that it calculated. In r²SCAN+rVV10 it's from the path's start to the saddle.", "eV": {"r²SCAN+rVV10": 1.3, "CCSD(T) on a cluster": 1.54, "HSE06-D3(BJ)": 1.35, "rev-vdW-DF2": 1.22, "RPBE": 1.6, "ωB97M-V on a cluster": 1.44}, "agreement": "The slab's 3 methods with dispersion span 0.13 eV, or 10% of r²SCAN+rVV10's value.", "zero_point_term_to_add_eV": {"r²SCAN+rVV10": -0.06}}, {"quantity": "adsorption energy", "definition": "The energy of the path's start less that of the reactants apart. It's negative where the gas binds, before it reacts. Only places near the reacting sites were searched.", "eV": {"r²SCAN+rVV10": -0.24, "CCSD(T) on a cluster": -0.22, "HSE06-D3(BJ)": -0.28, "rev-vdW-DF2": -0.24, "RPBE": 0.12, "ωB97M-V on a cluster": -0.24}, "agreement": "The slab's 3 methods with dispersion agree on the sign, and span 0.04 eV, or 17% of r²SCAN+rVV10's value. RPBE, without dispersion, has the opposite sign to r²SCAN+rVV10.", "zero_point_term_to_add_eV": {"r²SCAN+rVV10": 0.04}}, {"quantity": "reaction energy", "definition": "The energy of the path's end less that of the reactants apart. It's negative where the step releases energy. The product is the minimum in which this path ends, and may not be the lowest.", "eV": {"r²SCAN+rVV10": -0.34, "CCSD(T) on a cluster": -0.28, "HSE06-D3(BJ)": -0.38, "rev-vdW-DF2": -0.3, "RPBE": 0.34, "ωB97M-V on a cluster": -0.38}, "agreement": "The slab's 3 methods with dispersion agree on the sign, and span 0.08 eV, or 24% of r²SCAN+rVV10's value. RPBE, without dispersion, has the opposite sign to r²SCAN+rVV10.", "zero_point_term_to_add_eV": {"r²SCAN+rVV10": 0.14}}], "rate_constants": {"about": "log₁₀ of rates in s⁻¹ over one saddle at one site, by harmonic transition-state theory. Each takes its method's energies, and r²SCAN+rVV10's quantum vibrations of the atoms that the zero-point terms cover, with those under 50 cm⁻¹ raised to that. The spread is that of the methods with dispersion. It isn't the whole error, since tunnelling, other paths, anharmonic motion and the other atoms' entropy are left out. None is given where a barrier is too low for the theory, or from a molecule that the method binds by under 3kT. They haven't been checked against measurements, and aren't rates of growth or etching.", "tables": [{"of": "From the gas over the saddle. It's for a free site and an ideal gas at 1 Torr, and holds while adsorbed molecules mostly desorb again. None is given where they would mostly fill the site.", "rates": [{"celsius": 25, "log10_per_second": {"r²SCAN+rVV10": -14.7, "CCSD(T) on a cluster": -19.1, "HSE06-D3(BJ)": -15.0, "rev-vdW-DF2": -13.3, "RPBE": -23.7, "ωB97M-V on a cluster": -17.1}, "spread_in_decades": 5.8}, {"celsius": 250, "log10_per_second": {"r²SCAN+rVV10": -7.1, "CCSD(T) on a cluster": -9.6, "HSE06-D3(BJ)": -7.3, "rev-vdW-DF2": -6.3, "RPBE": -12.3, "ωB97M-V on a cluster": -8.5}, "spread_in_decades": 3.3}, {"celsius": 600, "log10_per_second": {"r²SCAN+rVV10": -3.0, "CCSD(T) on a cluster": -4.5, "HSE06-D3(BJ)": -3.1, "rev-vdW-DF2": -2.5, "RPBE": -6.1, "ωB97M-V on a cluster": -3.8}, "spread_in_decades": 2.0}]}, {"of": "From the path's start over the saddle. The molecule can desorb instead, so this doesn't rank gases by how readily they react.", "rates": [{"celsius": 25, "log10_per_second": {"r²SCAN+rVV10": -8.8, "CCSD(T) on a cluster": -13.1, "HSE06-D3(BJ)": -9.8, "rev-vdW-DF2": -7.6, "RPBE": null, "ωB97M-V on a cluster": -11.3}, "spread_in_decades": 5.5}, {"celsius": 250, "log10_per_second": {"r²SCAN+rVV10": 0.1, "CCSD(T) on a cluster": -2.3, "HSE06-D3(BJ)": -0.4, "rev-vdW-DF2": 0.8, "RPBE": null, "ωB97M-V on a cluster": -1.3}, "spread_in_decades": 3.1}, {"celsius": 600, "log10_per_second": {"r²SCAN+rVV10": null, "CCSD(T) on a cluster": null, "HSE06-D3(BJ)": 4.5, "rev-vdW-DF2": null, "RPBE": null, "ωB97M-V on a cluster": null}}]}, {"of": "Backwards from the path's end over the saddle.", "rates": [{"celsius": 25, "log10_per_second": {"r²SCAN+rVV10": -8.3, "CCSD(T) on a cluster": -11.7, "HSE06-D3(BJ)": -9.4, "rev-vdW-DF2": -6.2, "RPBE": -5.9, "ωB97M-V on a cluster": -11.5}, "spread_in_decades": 5.5}, {"celsius": 250, "log10_per_second": {"r²SCAN+rVV10": 0.8, "CCSD(T) on a cluster": -1.1, "HSE06-D3(BJ)": 0.2, "rev-vdW-DF2": 2.0, "RPBE": 2.2, "ωB97M-V on a cluster": -1.0}, "spread_in_decades": 3.1}, {"celsius": 600, "log10_per_second": {"r²SCAN+rVV10": 5.7, "CCSD(T) on a cluster": 4.6, "HSE06-D3(BJ)": 5.3, "rev-vdW-DF2": 6.4, "RPBE": 6.5, "ωB97M-V on a cluster": 4.6}, "spread_in_decades": 1.8}]}]}, "notes": ["A separate search over sites and conformers found no product of this equation alone that lies more than 0.05 eV below this path's."], "states": {"about": "All of these are r²SCAN+rVV10's, unless a key names another method. An atom's number is its place in the cell, and a bonded neighbour is any atom within about 1.3 times the sum of the covalent radii, which at a saddle can be a mere contact. Energies count from the surface before the step, with any arriving gas far away. An imaginary wavenumber is from DFT's curvature along a direction that the optimiser's model gave, so its size is roughly a lower limit. Stiff vibrations are the harmonic ones above 1300 cm⁻¹, of the atoms around the reacting bonds alone. A slab's gap and edges are those of the whole thin slab at its k-points, surface states and underside included, so they aren't the material's own. Those points omit Γ, so they can overstate even the slab's gap, and serve only to compare states. Where a molecule has no bound empty level, its LUMO is a state of its box. The dipole is the whole cell's, and is positive where its positive end is on top. Bader's charges are left out where their basins were doubtful, and on a slab with covalent bonds between like atoms, where their signs can mislead. Hirshfeld's are on another scale, and are usually several times smaller. ", "in_order": [{"state": "the surface before the step", "is": "a minimum", "lengths_Å": {"C49–Si48": 1.96}, "stiff_vibrations_per_cm": [2145, 2157, 3012], "bonded_neighbours_Å": {"Si48": "C49 1.96, Si36 2.33, Si33 2.41, Si56 2.41", "C49": "H73 1.10, Si48 1.96, Si41 1.96, Si52 1.98"}, "hirshfeld_charges_e": {"Si48": 0.1, "C49": -0.25}, "gap_eV": {"r²SCAN+rVV10": 1.65, "HSE06-D3(BJ)": 2.08}, "band_edges_from_the_vacuum_eV": {"r²SCAN+rVV10": {"highest_filled": -5.2, "lowest_empty": -3.55}, "HSE06-D3(BJ)": {"highest_filled": -5.43, "lowest_empty": -3.35}}, "dipole_e_Å": 0.09}, {"state": "the arriving gas", "is": "a molecule of HCl", "lengths_Å": {"H82–Cl81": 1.28}, "stiff_vibrations_per_cm": [2979], "bonded_neighbours_Å": {"Cl81": "H82 1.28", "H82": "Cl81 1.28"}, "hirshfeld_charges_e": {"Cl81": -0.11, "H82": 0.11}, "homo_lumo_gap_eV": {"r²SCAN+rVV10": 7.79, "HSE06-D3(BJ)": 8.3}}, {"state": "the path's start", "is": "a minimum", "energy_eV": -0.24, "lengths_Å": {"C49–H82": 3.74, "Si48–Cl81": 3.78, "H82–Cl81": 1.29, "C49–Si48": 1.96}, "stiff_vibrations_per_cm": [2057, 2158, 2744, 3020], "bonded_neighbours_Å": {"Si48": "C49 1.96, Si36 2.33, Si33 2.41, Si56 2.41", "C49": "H73 1.10, Si48 1.96, Si41 1.96, Si52 1.98", "Cl81": "H82 1.29", "H82": "Cl81 1.29"}, "hirshfeld_charges_e": {"Si48": 0.09, "C49": -0.25, "Cl81": -0.05, "H82": 0.08}, "gap_eV": {"r²SCAN+rVV10": 1.63, "HSE06-D3(BJ)": 2.07}, "dipole_e_Å": 0.03}, {"state": "the saddle", "is": "a saddle", "energy_eV": 1.06, "lengths_Å": {"C49–H82": 1.26, "Si48–Cl81": 2.84, "H82–Cl81": 1.79, "C49–Si48": 2.32}, "angles_deg": {"Cl81–H82–C49": 167, "Si48–C49–H82": 55, "H82–Cl81–Si48": 41, "C49–Si48–Cl81": 71}, "imaginary_wavenumber_per_cm": 470, "stiff_vibrations_per_cm": [1454, 2161, 2197, 2926], "bonded_neighbours_Å": {"Si48": "H82 1.90, C49 2.32, Si36 2.35, Si56 2.38, Si33 2.40", "C49": "H73 1.11, H82 1.26, Si41 1.96, Si52 1.99, Si48 2.32", "Cl81": "none", "H82": "C49 1.26, Si48 1.90"}, "hirshfeld_charges_e": {"Si48": 0.14, "C49": -0.21, "Cl81": -0.22, "H82": 0.02}, "gap_eV": {"r²SCAN+rVV10": 1.6, "HSE06-D3(BJ)": 2.04}, "dipole_e_Å": -0.15}, {"state": "the path's end", "is": "a minimum", "energy_eV": -0.34, "lengths_Å": {"C49–H82": 1.09, "Si48–Cl81": 2.16, "H82–Cl81": 2.31, "C49–Si48": 3.39}, "stiff_vibrations_per_cm": [1334, 2159, 2169, 3053, 3129], "bonded_neighbours_Å": {"Si48": "Cl81 2.16, Si33 2.33, Si56 2.34, Si36 2.46", "C49": "H82 1.09, H73 1.10, Si52 1.92, Si41 1.93", "Cl81": "Si48 2.16", "H82": "C49 1.09"}, "hirshfeld_charges_e": {"Si48": 0.12, "C49": -0.24, "Cl81": -0.06, "H82": -0.01}, "gap_eV": {"r²SCAN+rVV10": 1.75, "HSE06-D3(BJ)": 2.2}, "dipole_e_Å": 0.01}]}, "structures": {"about": "Positions in Å of the reacting groups and the atoms that hold them, with the vacuum along +z. The minima and saddles are r²SCAN+rVV10's. The slab is periodic in its plane, so two bonded atoms may be printed a cell apart.", "the path's start": "Si33 0.05 5.45 12.53; Si36 2.71 2.70 12.15; Si41 4.05 6.48 13.69; Si48 1.67 4.11 13.70; C49 3.25 4.90 14.53; Si52 4.64 3.51 14.76; Si56 0.61 2.29 14.89; H73 2.97 5.18 15.56; Cl81 0.44 5.58 16.96; H82 0.34 4.30 16.80", "the saddle": "Si33 0.01 5.46 12.51; Si36 2.72 2.73 12.19; Si41 4.12 6.53 13.68; Si48 1.49 4.02 13.73; C49 3.41 4.96 14.63; Si52 4.70 3.44 14.74; Si56 0.56 2.22 14.97; H73 3.53 5.20 15.70; Cl81 0.76 5.67 15.92; H82 2.24 5.19 15.03", "the path's end": "Si33 -0.14 5.45 12.33; Si36 2.69 2.88 12.38; Si41 4.33 6.47 13.83; Si48 1.00 4.00 13.76; C49 4.02 4.95 14.97; Si52 5.14 3.39 14.90; Si56 0.39 2.07 14.94; H73 3.93 5.28 16.01; Cl81 1.00 5.39 15.42; H82 3.04 4.54 14.73"}, "run_times": ["search for the step's paths with the learned potential PET-MAD and D3(BJ) (82 atoms): 608 s on 16 vCPUs (AMD EPYC).", "starts for a second search with the learned potential PET-MAD and D3(BJ) (82 atoms): 142 s on 8 vCPUs (AMD EPYC).", "searches for saddles and their ends with a learned potential, and not DFT (82 atoms): 23 s on one shared H100.", "single points on a second search's paths with the learned potential PET-MAD and D3(BJ) (82 atoms): 19 s on 4 vCPUs (AMD EPYC).", "search for the lowest product with the learned potential PET-MAD and D3(BJ) (82 atoms): 180 s on 16 vCPUs (Intel Xeon).", "first guesses at the step's saddles with the learned potential PET-MAD and D3(BJ) (82 atoms): 158 s on 16 vCPUs (AMD EPYC).", "relaxations with a learned potential, and not DFT (82 atoms): 39 s on one shared H100.", "checks of the proposed structures with the learned potential PET-MAD and D3(BJ) (82 atoms): 18 s on 8 vCPUs (AMD EPYC).", "single points of a molecule or a capped cluster in HSE06-D3(BJ), ωB97M-V, r²SCAN+rVV10, in a triple-zeta basis, in PySCF, 2 runs (2 to 25 atoms): 6 to 265 s each on 8 vCPUs (AMD EPYC).", "CCSD(T) of a molecule or a capped cluster in a triple-zeta basis, with MP2 in a quadruple-zeta one, in PySCF, 4 runs (25 to 27 atoms): 686 to 2,022 s each on 16 vCPUs (AMD EPYC).", "CCSD(T) of a molecule or a capped cluster in a triple-zeta basis, with MP2 in a quadruple-zeta one, in PySCF (2 atoms): 8 s on 8 vCPUs (AMD EPYC).", "single points of a molecule or a capped cluster in HSE06-D3(BJ), ωB97M-V, r²SCAN+rVV10, in a triple-zeta basis, in PySCF, 3 runs (27 atoms): 218 to 248 s each on 16 vCPUs (AMD EPYC)."]}